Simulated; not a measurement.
{"formula": "CoRu4Ir", "space_group": "Amm2", "property": "Bader charges", "method": {"name": "r²SCAN, with Bader's analysis of the density", "program": "our DFT code", "known_error": "In our tests on over 100 crystals, our DFT code's and VASP's mean charges of an element differed by 0.01 e in the median, and by about 0.3 e at most, in perchlorates, where our DFT code's match a calculation with all the electrons."}, "notes": ["Sites are numbered by element in the order of the structure's list, and are given only where an element's atoms differ by 0.05 e or more.", "A Bader charge is not an oxidation state: in a salt it's usually smaller, and in an alloy it also counts how the atoms share the space.", "Our own script averages the atoms' charges, and gives any maximum of the density on a bond between two like atoms of a non-metal or metalloid to those atoms.", "Electrons between the atoms, as in an electride, count as an atom's unless the density has a maximum there.", "The values leave out spin–orbit coupling.", "The remaining notes are on the crystal's structure and ground state.", "r²SCAN puts the magnetic metals Cr, Fe and Co too low in energy beside many of their compounds, so one that has been made can seem unstable, most of all where that element is among its competing phases.", "r²SCAN can give a metal moments that are too large, or that the real one lacks, and can choose the wrong order."], "values": {"mean_charges_e": {"Co": 0.21, "Ru": 0.04, "Ir": -0.36}, "charges_of_unlike_sites_e": {"Ru1": 0.11, "Ru2": 0.04, "Ru3": 0.0, "Ru4": -0.01}, "mean_basin_volumes_Å3": {"Co": 10.5, "Ru": 13.5, "Ir": 15.0}}, "structure": {"cell": {"a": 4.233, "b": 2.699, "c": 13.893}, "sites": [["Co", "2a", 0, 0, 0], ["Ru", "2a", 0, 0, 0.3354], ["Ru", "2a", 0, 0, 0.6641], ["Ru", "2b", 0.5, 0, 0.1074], ["Ru", "2b", 0.5, 0, 0.4485], ["Ir", "2b", 0.5, 0, 0.7786]], "relaxed_in": "r²SCAN", "starting_structure": "a calculated one from the Alexandria database"}, "ground_state": {"method": "r²SCAN", "program": "our DFT code", "energy_above_hull_meV_per_atom": 87, "magnetic_order": "antiferromagnetic"}, "run_times": {"this_property": ["Our DFT code, r²SCAN single point with Bader charges (12 atoms, 540 k-points, spin-polarised): 45 s on 16 vCPUs (AMD EPYC)."]}}